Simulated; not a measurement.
{"formula": "BaSn2O3", "space_group": "Cmcm", "property": "band gap under pressure", "method": {"name": "r²SCAN, from cells of slightly less and more volume with the shape and atoms relaxed, at 0 K", "program": "dft", "known_error": "In our tests of r²SCAN on nine mostly stiff crystals without moments, the gap's dE/d ln V was on average 1.0 eV from the measured one and its dE/dP 7 meV per GPa, though a soft crystal's error per GPa can be many times that."}, "notes": ["The slopes leave out spin–orbit coupling, which can change them."], "caution": "The crystal's structure or ground state is in some doubt; see the notes after the results.", "values": {"gap_slope_with_pressure_meV_per_GPa": -54.8, "gap_slope_with_log_volume_eV": 2.47, "least_direct_gap_slope_with_log_volume_eV": 2.89, "hydrostatic_bulk_modulus_GPa": 45.0}, "structure": {"cell": {"a": 6.272, "b": 9.735, "c": 8.184}, "sites": [["Ba", "4c", 0, -0.0011, 0.25], ["Sn", "8f", 0, 0.3369, 0.5047], ["O", "4c", 0, 0.7068, 0.25], ["O", "8e", 0.2829, 0, 0]], "relaxed_in": "r²SCAN", "starting_structure": "a calculated one from the Open Quantum Materials Database"}, "ground_state": {"method": "r²SCAN", "program": "dft", "energy_above_hull_meV_per_atom": 88, "band_gap_eV": 0.99, "band_gap_with_spin_orbit_eV": 0.99, "magnetic_order": "none"}, "notes_on_the_results": {"notes": ["With 2% less and more volume (steps of 0.02 in ln V), and the shape and atoms relaxed, the pressure changes by +0.95 and −0.85 GPa, which is a bulk modulus of 45.0 GPa. Each 1% of volume changes a by 0.29%, b by 0.43% and c by 0.28%.", "The r²SCAN gap changes by −49 meV when squeezed and by +50 meV when stretched, so dE/d ln V is 2.47 eV and dE/dP is −54.8 meV per GPa.", "The least direct gap changes by −57 meV when squeezed and by +59 meV when stretched, so its dE/d ln V is 2.89 eV and its dE/dP is −64.2 meV per GPa.", "The remaining notes are on the crystal's structure and ground state.", "Another structure of this formula, one from OQMD in space group C2/c, lies 5 meV per atom below the crystal.", "At its size, the gap in r²SCAN is typically 20 to 40% too narrow, by our tests, and can be under half the real one."]}, "run_times": {"this_property": ["r²SCAN relaxation in a fixed cell, 8 runs (12 atoms, 144 k-points): from 7 s (1 step) to 14 s (5 steps) on 16 vCPUs (AMD EPYC), summing to 88 s.", "r²SCAN single point with band energies, 3 runs (12 atoms, bands at 41 k-points): from 15 s (48 k-points) to 16 s (96 k-points) on 4 vCPUs (AMD EPYC), summing to 46 s.", "Together these used 27 vCPU-minutes."]}}